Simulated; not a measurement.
{"formula": "C15H11Cl2NO4", "space_group": "P-1", "property": "spin–orbit splittings at the band edges", "method": {"name": "r²SCAN with spin–orbit coupling", "program": "dft", "known_error": "In our tests on 11 semiconductors with no atom heavier than tellurium, r²SCAN's split-off energies were typically 5% under the measured ones (in Carrier and Wei, arXiv:cond-mat/0403409), while its gaps are usually too narrow, and its spin splittings have had only one test against measurement (Sakano et al., arXiv:1205.3005)."}, "notes": ["The bands, and so the gap, were made self-consistent with spin–orbit coupling, with no atom moved.", "The crystal has an inversion, which with time reversal keeps every level twofold, so no band's spins are split.", "Coordinates of k are in the reciprocal axes of the conventional cell."], "caution": "The crystal's structure or ground state is in some doubt; see the notes after the results.", "values": {"r²SCAN_gap_without_the_coupling_eV": 1.94, "r²SCAN_gap_with_the_coupling_eV": 1.94, "valence_top_at": "near k = (0.21, 0.08, 0.54)", "conduction_bottom_at": "near k = (0.5, 0.5, 0.37)", "valence_spin_splitting_meV": 0, "valence_spin_splitting_coefficient_α_eV_Å": 0, "conduction_spin_splitting_meV": 0, "conduction_spin_splitting_coefficient_α_eV_Å": 0}, "structure": {"cell": {"a": 7.2, "b": 8.56, "c": 11.932, "alpha": 77.4, "beta": 82.74, "gamma": 83.31}, "sites": [["C", "2i", 0.0355, 0.275, 0.1528], ["C", "2i", 0.0415, 0.5674, 0.8553], ["C", "2i", 0.0831, 0.8398, 0.8514], ["C", "2i", 0.2012, 0.5563, 0.5681], ["C", "2i", 0.222, 0.7176, 0.5603], ["C", "2i", 0.2305, 0.5233, 0.8679], ["C", "2i", 0.2638, 0.4891, 0.4724], ["C", "2i", 0.2738, 0.8014, 0.865], ["C", "2i", 0.3039, 0.8087, 0.4587], ["C", "2i", 0.3446, 0.6412, 0.8728], ["C", "2i", 0.3452, 0.5767, 0.3705], ["C", "2i", 0.3651, 0.7389, 0.3633], ["C", "2i", 0.3987, 0.9286, 0.872], ["C", "2i", 0.4503, 0.8299, 0.2511], ["C", "2i", 0.4719, 0.0139, 0.7514], ["H", "2i", 0.1376, 0.483, 0.6459], ["H", "2i", 0.1839, 0.242, 0.1592], ["H", "2i", 0.1731, 0.7725, 0.6337], ["H", "2i", 0.2869, 0.3991, 0.8753], ["H", "2i", 0.3163, 0.9352, 0.4538], ["H", "2i", 0.3145, 0.0163, 0.9166], ["H", "2i", 0.3602, 0.0414, 0.6937], ["H", "2i", 0.3937, 0.5209, 0.2978], ["H", "2i", 0.421, 0.067, 0.2861], ["H", "2i", 0.4919, 0.6086, 0.8853], ["H", "2i", 0.4826, 0.1625, 0.9869], ["O", "2i", 0.1821, 0.2398, 0.5728], ["O", "2i", 0.2879, 0.2639, 0.3923], ["O", "2i", 0.4425, 0.137, 0.0695], ["O", "2i", 0.4607, 0.7711, 0.1656], ["N", "2i", 0.2433, 0.3188, 0.4797], ["Cl", "2i", 0.0123, 0.9618, 0.1622], ["Cl", "2i", 0.1053, 0.5769, 0.1508]], "relaxed_in": "r²SCAN+rVV10", "starting_structure": "a measured one from the Crystallography Open Database"}, "ground_state": {"method": "r²SCAN+rVV10", "program": "dft", "energy_above_hull_meV_per_atom": 368, "magnetic_order": "none"}, "notes_on_the_results": {"notes": ["Without the coupling, neither edge is a threefold level that lies clear of the other bands, so no split-off energy is given.", "The remaining notes are on the crystal's structure and ground state.", "Its volume ends 6% smaller than in the measured structure from which it began. The calculation leaves out thermal and zero-point expansion.", "In our tests on crystals of molecules, so narrow a gap in r²SCAN+rVV10 was typically 25 to 40% narrower than HSE06's, which may itself be too narrow."]}, "run_times": {"this_property": ["r²SCAN single point, 2 runs (66 atoms): 6 s (18 k-points) and 13 s (72 k-points) on 16 vCPUs (AMD EPYC).", "r²SCAN single point with band energies, 2 runs (66 atoms, 18 k-points): 18 s (bands at 96 k-points) and 41 s (bands at 53 k-points) on 16 vCPUs.", "r²SCAN+SOC single point with band energies (66 atoms, 18 k-points, with a search for the band edges over many further k-points): 19 s on 16 vCPUs (AMD EPYC).", "Together these used 26 vCPU-minutes."]}}